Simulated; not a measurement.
{"material": "Mg2Cu", "structure_type": "space group Fddd", "space_group": "Fddd (70)", "method": "Plane-wave PAW DFT, on a perfect, fully ordered crystal. r²SCAN, PBEsol and RPBE each relaxed it at 0 K within its space group, and searched its primitive cell for a lower electronic or magnetic state. Each keeps its own lattice. The main method is r²SCAN, whose lattice and moments any further method takes, with no such search. Spin–orbit coupling is left out unless it's named. The linearised Boltzmann equation was solved with harmonic phonons and their couplings from density-functional perturbation theory. It leaves out thermal expansion, anharmonicity, defects, and scattering by other electrons or by spins. A mean resistivity is that of the mean conductivity. A mean free path is the Fermi surface's ρλ over the resistivity, unless it's weighted by the current.", "lab_check": "This method missed its lab check. At room temperature the main method differed from the measured phonon-limited resistivities of 10 compounds by a factor of 1.6 on average (7 too low). Studies of one compound can differ by 70%. It differed from 16 less certain values, most of which include defects' resistance, by a factor of 1.9 on average (15 too low).", "conventional_cell_by_method": {"r²SCAN": {"a_A": 5.2295, "b_A": 8.9489, "c_A": 18.1942}, "PBEsol": {"a_A": 5.2218, "b_A": 8.9194, "c_A": 18.1413}, "RPBE": {"a_A": 5.341, "b_A": 9.1484, "c_A": 18.5497}}, "primitive_cell_in_r²SCAN": {"vectors_A": [[0.0, 4.4744, 9.0971], [2.6148, 0.0, 9.0971], [2.6148, 4.4744, 0.0]], "fractional_sites": [["Mg", 0.9159, 0.5841, 0.9159], ["Mg", 0.5841, 0.9159, 0.5841], ["Mg", 0.3341, 0.6659, 0.3341], ["Mg", 0.6659, 0.3341, 0.6659], ["Mg", 0.1663, 0.1663, 0.3337], ["Mg", 0.3337, 0.3337, 0.1663], ["Mg", 0.0837, 0.0837, 0.9163], ["Mg", 0.9163, 0.9163, 0.0837], ["Cu", 0.8766, 0.8766, 0.6234], ["Cu", 0.6234, 0.6234, 0.8766], ["Cu", 0.3734, 0.3734, 0.6266], ["Cu", 0.6266, 0.6266, 0.3734]]}, "by_method": {"r²SCAN": {"resistivity_uohm_cm": {"295 K": {"along a": 5.26, "along b": 6.65, "along c": 7.38, "mean": 6.3}, "373 K": {"along a": 6.81, "along b": 8.58, "along c": 9.54, "mean": 8.15}, "673 K": {"along a": 12.9, "along b": 15.9, "along c": 17.6, "mean": 15.2}}, "at_295_K": {"mean_free_path_nm": {"along a": 22.9, "along b": 20.8, "along c": 23.2}, "current_weighted_mean_free_path_nm": {"along a": 24.4, "along b": 22.5, "along c": 25.2}}, "on_the_0_K_Fermi_surface": {"electron_phonon_coupling": 0.191, "transport_coupling": {"along a": 0.185, "along b": 0.189, "along c": 0.181}, "log_mean_phonon_meV": 18.3, "squared_plasma_energy_eV2": {"along a": 39.6, "along b": 31.8, "along c": 27.2}}}, "PBEsol": {"resistivity_uohm_cm": {"295 K": {"along a": 4.87, "along b": 6.0, "along c": 6.74, "mean": 5.76}, "373 K": {"along a": 6.34, "along b": 7.78, "along c": 8.75, "mean": 7.49}, "673 K": {"along a": 12.0, "along b": 14.6, "along c": 16.3, "mean": 14.1}}, "at_295_K": {"mean_free_path_nm": {"along a": 23.6, "along b": 21.4, "along c": 23.6}, "current_weighted_mean_free_path_nm": {"along a": 25.0, "along b": 23.0, "along c": 25.6}}, "on_the_0_K_Fermi_surface": {"electron_phonon_coupling": 0.185, "transport_coupling": {"along a": 0.175, "along b": 0.181, "along c": 0.173}, "log_mean_phonon_meV": 18.5, "squared_plasma_energy_eV2": {"along a": 40.5, "along b": 33.8, "along c": 28.6}}}, "RPBE": {"resistivity_uohm_cm": {"295 K": {"along a": 5.33, "along b": 6.37, "along c": 7.32, "mean": 6.24}, "373 K": {"along a": 6.92, "along b": 8.24, "along c": 9.48, "mean": 8.08}, "673 K": {"along a": 13.1, "along b": 15.4, "along c": 17.7, "mean": 15.2}}, "at_295_K": {"mean_free_path_nm": {"along a": 22.0, "along b": 20.4, "along c": 21.7}, "current_weighted_mean_free_path_nm": {"along a": 23.3, "along b": 21.8, "along c": 23.5}}, "on_the_0_K_Fermi_surface": {"electron_phonon_coupling": 0.201, "transport_coupling": {"along a": 0.186, "along b": 0.192, "along c": 0.186}, "log_mean_phonon_meV": 17.5, "squared_plasma_energy_eV2": {"along a": 39.7, "along b": 34.0, "along c": 28.7}}}}, "mean_resistivity_at_295_K": {"range_across_methods_as_percent_of_their_mean": 8.8, "over_copper's_in_the_same_functional": {"r²SCAN": 3.8, "PBEsol": 3.56, "RPBE": 3.34}}, "convergence_in_r²SCAN_at_295_K": {"meshes": {"electrons": [12, 12, 12], "phonons": [3, 3, 3], "scattering": [12, 12, 12]}, "compared_with": "only a scattering mesh of half the divisions", "largest_change_of_the_resistivity_along_an_axis_percent": 1.1}, "run_times": ["r²SCAN relaxation of the crystal, with a search for lower electronic states, in the DFT code (12 atoms): 183 s on 32 vCPUs (AMD EPYC).", "PBEsol relaxation of the crystal, with a search for lower electronic states, in the DFT code (12 atoms): 389 s on 32 vCPUs (Intel Xeon).", "RPBE relaxation of the crystal, with a search for lower electronic states, in the DFT code (12 atoms): 358 s on 32 vCPUs (Intel Xeon).", "r²SCAN phonons and phonon-limited resistivity, in the DFT code (12 atoms): 4,050 s on 32 vCPUs (Intel Xeon).", "PBEsol phonons and phonon-limited resistivity, in the DFT code (12 atoms): 5,591 s on 32 vCPUs (AMD EPYC 9755).", "RPBE phonons and phonon-limited resistivity, in the DFT code, 2 runs (12 atoms): 3,593 to 4,793 s each on 32 vCPUs (AMD EPYC, AMD EPYC 9755).", "r²SCAN phonons and phonon-limited resistivity, in the DFT code (12 atoms): 244 s on one H100.", "PBEsol phonons and phonon-limited resistivity, in the DFT code (12 atoms): 164 s on one H100."]}